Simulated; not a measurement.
{"formula": "ZnS", "space_group": "P6_3mc", "property": "infrared spectrum", "method": {"name": "r²SCAN, from the harmonic vibrations at Γ and the Born charges", "program": "dft", "known_error": "In our tests of r²SCAN on 200 measured infrared and Raman lines of 41 crystals, half of the frequencies were within 1.6% and nine in ten within 7%, soft ones worst, but no intensity was compared with a measurement."}, "notes": ["By symmetry, the optical modes are 16E2, seen in Raman spectra alone; 15A1 + 15E1, seen in both Raman and infrared spectra; and 16B1, seen in neither.", "Only a few kinds of bond are examined in naming a mode's motion, so it may also stretch others.", "The lines are at their harmonic, transverse frequencies. Stability away from Γ wasn't calculated. Intensities are areas, averaged over directions and for a mole of the formula as it's written. A relative one has the largest as 100, and is null where symmetry forbids the line. Brackets give the direction of the field that is absorbed. Only the main shares of the kinetic energy are given.", "The remaining notes are on the crystal's structure and ground state.", "The gap in r²SCAN is typically 20 to 30% too narrow, by our tests."], "caution": "Some of these results are doubtful; see the notes after them.", "structure": {"cell": {"a": 3.811, "c": 49.799}, "sites": [["Zn", "2a", 0, 0, 0], ["Zn", "2a", 0, 0, 0.1252], ["Zn", "2a", 0, 0, 0.3126], ["Zn", "2b", "1/3", "2/3", 0.0626], ["Zn", "2b", "1/3", "2/3", 0.2501], ["Zn", "2b", "1/3", "2/3", 0.4375], ["Zn", "2b", "1/3", "2/3", 0.6876], ["Zn", "2b", "1/3", "2/3", 0.875], ["S", "2a", 0, 0, 0.0469], ["S", "2a", 0, 0, 0.172], ["S", "2a", 0, 0, 0.3594], ["S", "2b", "1/3", "2/3", 0.1095], ["S", "2b", "1/3", "2/3", 0.297], ["S", "2b", "1/3", "2/3", 0.4844], ["S", "2b", "1/3", "2/3", 0.7345], ["S", "2b", "1/3", "2/3", 0.9219]], "relaxed_in": "r²SCAN", "starting_structure": "a measured one from the Crystallography Open Database"}, "values": {"infrared_active_lines": 30, "strongest_line_cm-1": 273, "its_intensity_km_per_mol": 352, "total_intensity_km_per_mol": 536, "highest_polar_longitudinal_frequency_cm-1": 343, "lines": [{"frequency_cm-1": 18, "symmetry": "E2", "relative_intensity": null, "raman_active": true, "kinetic_energy": "Zn 68%, S 32%"}, {"frequency_cm-1": 18, "symmetry": "E2", "relative_intensity": null, "raman_active": true, "kinetic_energy": "Zn 68%, S 32%"}, {"frequency_cm-1": 34, "symmetry": "E1 (⊥ c)", "relative_intensity": 0, "raman_active": true, "kinetic_energy": "Zn 69%, S 31%"}, {"frequency_cm-1": 34, "symmetry": "E1 (⊥ c)", "relative_intensity": 0, "raman_active": true, "kinetic_energy": "Zn 69%, S 31%"}, {"frequency_cm-1": 39, "symmetry": "B1", "relative_intensity": null, "raman_active": false, "kinetic_energy": "Zn 68%, S 32%"}, {"frequency_cm-1": 40, "symmetry": "B1", "relative_intensity": null, "raman_active": false, "kinetic_energy": "Zn 68%, S 32%"}, {"frequency_cm-1": 47, "symmetry": "E2", "relative_intensity": null, "raman_active": true, "kinetic_energy": "Zn 71%, S 29%"}, {"frequency_cm-1": 48, "symmetry": "E2", "relative_intensity": null, "raman_active": true, "kinetic_energy": "Zn 71%, S 29%"}, {"frequency_cm-1": 57, "symmetry": "E1 (⊥ c)", "relative_intensity": 0, "raman_active": true, "kinetic_energy": "Zn 72%, S 28%"}, {"frequency_cm-1": 58, "symmetry": "E1 (⊥ c)", "relative_intensity": 0, "raman_active": true, "kinetic_energy": "Zn 72%, S 28%"}, {"frequency_cm-1": 64, "symmetry": "E2", "relative_intensity": null, "raman_active": true, "kinetic_energy": "Zn 74%, S 26%"}, {"frequency_cm-1": 65, "symmetry": "E2", "relative_intensity": null, "raman_active": true, "kinetic_energy": "Zn 74%, S 26%"}, {"frequency_cm-1": 69, "symmetry": "E1 (⊥ c)", "relative_intensity": 0, "raman_active": true, "kinetic_energy": "Zn 75%, S 25%"}, {"frequency_cm-1": 69, "symmetry": "E1 (⊥ c)", "relative_intensity": 0, "raman_active": true, "kinetic_energy": "Zn 75%, S 25%"}, {"frequency_cm-1": 71, "symmetry": "E2", "relative_intensity": null, "raman_active": true, "kinetic_energy": "Zn 75%, S 25%"}, {"frequency_cm-1": 71, "symmetry": "E2", "relative_intensity": null, "raman_active": true, "kinetic_energy": "Zn 75%, S 25%"}, {"frequency_cm-1": 72, "symmetry": "E1 (⊥ c)", "relative_intensity": 0, "raman_active": true, "kinetic_energy": "Zn 76%, S 24%"}, {"frequency_cm-1": 77, "symmetry": "A1 (∥ c)", "relative_intensity": 0, "raman_active": true, "kinetic_energy": "Zn 70%, S 30%"}, {"frequency_cm-1": 78, "symmetry": "A1 (∥ c)", "relative_intensity": 0, "raman_active": true, "kinetic_energy": "Zn 70%, S 30%"}, {"frequency_cm-1": 112, "symmetry": "B1", "relative_intensity": null, "raman_active": false, "kinetic_energy": "Zn 74%, S 26%"}, {"frequency_cm-1": 112, "symmetry": "B1", "relative_intensity": null, "raman_active": false, "kinetic_energy": "Zn 74%, S 26%"}, {"frequency_cm-1": 142, "symmetry": "A1 (∥ c)", "relative_intensity": 0, "raman_active": true, "kinetic_energy": "Zn 79%, S 21%"}, {"frequency_cm-1": 142, "symmetry": "A1 (∥ c)", "relative_intensity": 0, "raman_active": true, "kinetic_energy": "Zn 79%, S 21%"}, {"frequency_cm-1": 165, "symmetry": "B1", "relative_intensity": null, "raman_active": false, "kinetic_energy": "Zn 85%"}, {"frequency_cm-1": 166, "symmetry": "B1", "relative_intensity": null, "raman_active": false, "kinetic_energy": "Zn 85%"}, {"frequency_cm-1": 183, "symmetry": "A1 (∥ c)", "relative_intensity": 0, "raman_active": true, "kinetic_energy": "Zn 91%"}, {"frequency_cm-1": 183, "symmetry": "A1 (∥ c)", "relative_intensity": 0, "raman_active": true, "kinetic_energy": "Zn 91%"}, {"frequency_cm-1": 193, "symmetry": "B1", "relative_intensity": null, "raman_active": false, "kinetic_energy": "Zn 96%"}, {"frequency_cm-1": 193, "symmetry": "B1", "relative_intensity": null, "raman_active": false, "kinetic_energy": "Zn 96%"}, {"frequency_cm-1": 196, "symmetry": "A1 (∥ c)", "relative_intensity": 0, "raman_active": true, "kinetic_energy": "Zn 97%"}, {"frequency_cm-1": 273, "symmetry": "A1 (∥ c)", "relative_intensity": 51, "raman_active": true, "kinetic_energy": "S 67%, Zn 33%", "motion": "stretches Zn–S"}, {"frequency_cm-1": 273, "symmetry": "E1 (⊥ c)", "relative_intensity": 100, "raman_active": true, "kinetic_energy": "S 67%, Zn 33%", "motion": "stretches Zn–S"}, {"frequency_cm-1": 274, "symmetry": "E2", "relative_intensity": null, "raman_active": true, "kinetic_energy": "S 68%, Zn 32%", "motion": "stretches Zn–S"}, {"frequency_cm-1": 274, "symmetry": "E2", "relative_intensity": null, "raman_active": true, "kinetic_energy": "S 68%, Zn 32%", "motion": "stretches Zn–S"}, {"frequency_cm-1": 275, "symmetry": "E1 (⊥ c)", "relative_intensity": 0, "raman_active": true, "kinetic_energy": "S 69%, Zn 31%", "motion": "stretches Zn–S"}, {"frequency_cm-1": 276, "symmetry": "E1 (⊥ c)", "relative_intensity": 0, "raman_active": true, "kinetic_energy": "S 69%, Zn 31%", "motion": "stretches Zn–S"}, {"frequency_cm-1": 277, "symmetry": "E2", "relative_intensity": null, "raman_active": true, "kinetic_energy": "S 71%, Zn 29%", "motion": "stretches Zn–S"}, {"frequency_cm-1": 278, "symmetry": "E2", "relative_intensity": null, "raman_active": true, "kinetic_energy": "S 71%, Zn 29%", "motion": "stretches Zn–S"}, {"frequency_cm-1": 280, "symmetry": "E1 (⊥ c)", "relative_intensity": 0, "raman_active": true, "kinetic_energy": "S 72%, Zn 28%", "motion": "stretches Zn–S"}, {"frequency_cm-1": 281, "symmetry": "E1 (⊥ c)", "relative_intensity": 0, "raman_active": true, "kinetic_energy": "S 72%, Zn 28%", "motion": "stretches Zn–S"}, {"frequency_cm-1": 282, "symmetry": "E2", "relative_intensity": null, "raman_active": true, "kinetic_energy": "S 74%, Zn 26%", "motion": "stretches Zn–S"}, {"frequency_cm-1": 284, "symmetry": "E2", "relative_intensity": null, "raman_active": true, "kinetic_energy": "S 74%, Zn 26%", "motion": "stretches Zn–S"}, {"frequency_cm-1": 285, "symmetry": "E1 (⊥ c)", "relative_intensity": 0, "raman_active": true, "kinetic_energy": "S 75%, Zn 25%", "motion": "stretches Zn–S"}, {"frequency_cm-1": 286, "symmetry": "E1 (⊥ c)", "relative_intensity": 0, "raman_active": true, "kinetic_energy": "S 75%, Zn 25%", "motion": "stretches Zn–S"}, {"frequency_cm-1": 287, "symmetry": "E2", "relative_intensity": null, "raman_active": true, "kinetic_energy": "S 75%, Zn 25%", "motion": "stretches Zn–S"}, {"frequency_cm-1": 288, "symmetry": "E2", "relative_intensity": null, "raman_active": true, "kinetic_energy": "S 75%, Zn 25%", "motion": "stretches Zn–S"}, {"frequency_cm-1": 288, "symmetry": "E1 (⊥ c)", "relative_intensity": 0, "raman_active": true, "kinetic_energy": "S 76%, Zn 24%", "motion": "stretches Zn–S"}, {"frequency_cm-1": 338, "symmetry": "B1", "relative_intensity": null, "raman_active": false, "kinetic_energy": "S 95%", "motion": "stretches Zn–S"}, {"frequency_cm-1": 338, "symmetry": "A1 (∥ c)", "relative_intensity": 0, "raman_active": true, "kinetic_energy": "S 96%", "motion": "stretches Zn–S"}, {"frequency_cm-1": 338, "symmetry": "A1 (∥ c)", "relative_intensity": 0, "raman_active": true, "kinetic_energy": "S 91%", "motion": "stretches Zn–S"}, {"frequency_cm-1": 338, "symmetry": "B1", "relative_intensity": null, "raman_active": false, "kinetic_energy": "S 94%", "motion": "stretches Zn–S"}, {"frequency_cm-1": 338, "symmetry": "A1 (∥ c)", "relative_intensity": 0, "raman_active": true, "kinetic_energy": "S 91%", "motion": "stretches Zn–S"}, {"frequency_cm-1": 338, "symmetry": "B1", "relative_intensity": null, "raman_active": false, "kinetic_energy": "S 85%", "motion": "stretches Zn–S"}, {"frequency_cm-1": 339, "symmetry": "B1", "relative_intensity": null, "raman_active": false, "kinetic_energy": "S 86%", "motion": "stretches Zn–S"}, {"frequency_cm-1": 339, "symmetry": "A1 (∥ c)", "relative_intensity": 0, "raman_active": true, "kinetic_energy": "S 79%, Zn 21%", "motion": "stretches Zn–S"}, {"frequency_cm-1": 340, "symmetry": "A1 (∥ c)", "relative_intensity": 0, "raman_active": true, "kinetic_energy": "S 80%, Zn 20%", "motion": "stretches Zn–S"}, {"frequency_cm-1": 340, "symmetry": "B1", "relative_intensity": null, "raman_active": false, "kinetic_energy": "S 74%, Zn 26%", "motion": "stretches Zn–S"}, {"frequency_cm-1": 341, "symmetry": "B1", "relative_intensity": null, "raman_active": false, "kinetic_energy": "S 74%, Zn 26%", "motion": "stretches Zn–S"}, {"frequency_cm-1": 341, "symmetry": "A1 (∥ c)", "relative_intensity": 0, "raman_active": true, "kinetic_energy": "S 70%, Zn 30%", "motion": "stretches Zn–S"}, {"frequency_cm-1": 342, "symmetry": "A1 (∥ c)", "relative_intensity": 0, "raman_active": true, "kinetic_energy": "S 71%, Zn 29%", "motion": "stretches Zn–S"}, {"frequency_cm-1": 342, "symmetry": "B1", "relative_intensity": null, "raman_active": false, "kinetic_energy": "S 68%, Zn 32%", "motion": "stretches Zn–S"}, {"frequency_cm-1": 342, "symmetry": "B1", "relative_intensity": null, "raman_active": false, "kinetic_energy": "S 69%, Zn 31%", "motion": "stretches Zn–S"}]}, "measured": ["Measured on ZnS (cubic, F-43m): zone-centre LO phonon 352 cm⁻¹ (300 K).", "Measured on ZnS (phase not stated): zone-centre LO phonon 43.6 meV.", "Measured on ZnS (ZnS structure): zone-centre LO phonon 350 cm⁻¹ (infrared reflectivity oscillator fit)."], "ground_state": {"method": "r²SCAN", "program": "dft", "energy_above_hull_meV_per_atom": 0, "magnetic_order": "none"}, "notes_on_the_results": {"notes": ["The Born charges, as means over directions and each element's atoms, are 1.99 for Zn and −1.99 for S.", "The lowest vibration at Γ, at 18 cm⁻¹, is too near zero to tell whether the crystal would distort."]}, "run_times": {"this_property": ["r²SCAN DFPT Γ-point phonons, permittivity and Born charges with their ground state (32 atoms, 49 k-points, further k-points of its own for the field's response): 5.9 min on 16 vCPUs (AMD EPYC)."]}}